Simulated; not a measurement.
{"formula": "Mn2Rh5CuB2", "space_group": "P4/mbm", "property": "relaxed structure and formation energy", "method": {"name": "r²SCAN", "program": "dft", "known_error": "On magnetic metals in our tests, it missed measured formation enthalpies by 0.08 eV per atom and volumes by 2% on average. Its competing phases and elements may have used any of our builds. Put on one zero, their energies agreed within 0.13 meV per atom in nine of ten, but about one magnetic run in fifty ended in another state."}, "notes": ["A learned potential took the relaxation's first steps, and DFT finished it. No distortion of lower symmetry was looked for, except any that an order of spins or orbitals brings, so the crystal may be unstable against one.", "The hull is built from a list of measured and predicted phases of these elements, in the same method. Most of those were relaxed by a learned potential and then loosely by DFT, which in a few left the potential's cell as it was.", "In our tests the cohesive energies of 22 transition metals missed by 0.4 eV per atom on average, and a compound carries its elements' errors in proportion.", "The states at the Fermi level are averaged over about 0.1 eV.", "A label such as Rh1 counts that element's sites, in the structure's order.", "Our list of phases has no other structure of this formula, so none was compared.", "r²SCAN can give a metal moments that are too large, or that the real one lacks, and can choose the wrong order."], "structure": {"cell": {"a": 9.254, "c": 2.875}, "sites": [["Mn", "4g", 0.1774, 0.6774, 0], ["Rh", "2c", 0, 0.5, 0.5], ["Rh", "8j", 0.0698, 0.2151, 0.5], ["Cu", "2a", 0, 0, 0], ["B", "4g", 0.3713, 0.8713, 0]], "relaxed_in": "r²SCAN", "before_relaxation": {"source": "a calculated one from the Alexandria database", "space_group": "P4/mbm", "cell": {"a": 9.297, "c": 2.924}, "sites": [["Mn", "4g", 0.1776, 0.6776, 0], ["Rh", "2c", 0, 0.5, 0.5], ["Rh", "8j", 0.0701, 0.2153, 0.5], ["Cu", "2a", 0, 0, 0], ["B", "4g", 0.3709, 0.8709, 0]]}}, "values": {"formation_energy_eV_per_atom": -0.428, "energy_above_hull_meV_per_atom": 0, "cohesive_energy_eV_per_atom": 5.42, "band_gap_eV": 0.0, "states_at_fermi_level_per_eV_per_atom": 0.41, "unenhanced_sommerfeld_coefficient_mJ_per_K2_per_mol_of_atoms": 0.96, "density_g_per_cm3": 9.57, "volume_Å3_per_atom": 12.31, "magnetic_order": "antiferromagnetic", "kind_of_order_is_decided_in_this_method": true, "net_moment_μB_per_formula_unit": 0.0, "dimensions_of_bonding": 3, "is_polar": false, "nearest_neighbours_Å": {"Rh–B": 2.11, "Mn–B": 2.54, "Rh–Cu": 2.54}, "neighbours": {"Mn": "3 B (1 at 2.54 and 2 at 2.87 Å), 10 Rh (2 at 2.73, 4 at 2.77 and 4 at 2.88 Å) and 2 Mn at 2.88 Å", "Rh1": "4 B at 2.21 Å, 6 Rh (4 at 2.71 and 2 at 2.88 Å) and 4 Mn at 2.73 Å", "Rh2": "2 B at 2.11 Å (86° apart), 2 Cu at 2.54 Å, 6 Rh at 2.71 to 2.96 Å and 4 Mn (2 at 2.77 and 2 at 2.88 Å)", "Cu": "8 Rh at 2.54 Å and 2 Cu at 2.88 Å", "B": "6 Rh (4 at 2.11 and 2 at 2.21 Å) and 3 Mn (1 at 2.54 and 2 at 2.87 Å)"}, "shortest_distances_of_other_pairs_Å": {"Mn–Cu": 3.41}, "lowest_mixture_of_other_formulas": [{"formula": "Mn3Rh5B2", "space_group": "P4/mbm", "share_of_atoms": 0.66, "formation_energy_eV_per_atom": -0.489, "structure_is_by_analogy": true}, {"formula": "Rh5Cu5B2", "space_group": "F-43m", "share_of_atoms": 0.24, "formation_energy_eV_per_atom": -0.168, "structure_is_by_analogy": true}, {"formula": "Rh2B", "space_group": "P2_1/m", "share_of_atoms": 0.084, "formation_energy_eV_per_atom": -0.316, "structure_is_from": "our own calculations"}, {"formula": "MnRh7", "space_group": "Fm-3m", "share_of_atoms": 0.016, "formation_energy_eV_per_atom": -0.129, "structure_is_by_analogy": true}], "energy_above_that_mixture_meV_per_atom": -37}, "notes_on_the_results": {"notes": ["The formation energy is relative to antiferromagnetic δ-Mn (lower in r²SCAN than its usual form), fcc Rh, fcc Cu and α-rhombohedral B.", "The relaxed crystal is itself among the listed phases, one from Alexandria."]}, "run_times": {"relaxation_and_ground_state": ["The learned potential PET-OMat, first guess at the structure, which DFT may not use (20 atoms): 11 s on 4 vCPUs (AMD EPYC).", "r²SCAN single point (20 atoms, 40 k-points, spin-polarised): 27 s on 4 vCPUs (Intel Xeon).", "r²SCAN single point, 16 runs (spin-polarised): from 7 s (20 atoms, 162 k-points, light settings) to 2.6 min (40 atoms, 180 k-points) on 16 vCPUs, summing to 12 min.", "r²SCAN relaxation, 3 runs (spin-polarised): from 23 s (20 atoms, 144 k-points, 4 steps) to 1.7 min (40 atoms, 81 k-points, 5 steps) on 16 vCPUs (Intel Xeon), summing to 3.0 min.", "r²SCAN single point with band energies (40 atoms, 180 k-points, bands at 101 k-points, spin-polarised): 80 s on 16 vCPUs (AMD EPYC).", "Together these used 4.4 vCPU-hours."]}}